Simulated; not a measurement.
{"formula": "Mg48Si34O85(OH)62", "space_group": "Pm", "property": "relaxed structure and ground state", "method": {"name": "revPBE+D3", "program": "dft", "in_general": "The crystal is relaxed with density functional theory in a plane-wave PAW code, using revPBE+D3, with spin. That is revPBE, a GGA functional, with the D3(BJ) correction for dispersion forces. DFT starts from a learned potential's guess (PET-MAD or PET-OMat) where that lies near the starting structure, and from the starting structure too where the guess goes far. A few collinear magnetic orders are tried wherever a moment survives, and the relaxation keeps the starting symmetry unless such an order lowers it. All this is at 0 K, for perfectly ordered crystals, without zero-point energy, spin–orbit coupling or a Hubbard U."}, "structure": {"cell": {"a": 7.203, "b": 9.265, "c": 43.514, "beta": 90.93}, "sites": [["Mg", "1a", 0, 0, 0], ["Mg", "1a", 0.001, 0, 0.2498], ["Mg", "1a", 0.0221, 0, 0.1247], ["Mg", "1a", 0.8219, 0, 0.6264], ["Mg", "1a", 0.8288, 0, 0.5017], ["Mg", "1a", 0.8518, 0, 0.7508], ["Mg", "1a", 0.8944, 0, 0.3764], ["Mg", "1a", 0.9281, 0, 0.8753], ["Mg", "1b", 0.0168, 0.5, 0.0624], ["Mg", "1b", 0.0173, 0.5, 0.1872], ["Mg", "1b", 0.8208, 0.5, 0.5641], ["Mg", "1b", 0.8315, 0.5, 0.6886], ["Mg", "1b", 0.8483, 0.5, 0.4391], ["Mg", "1b", 0.8837, 0.5, 0.8132], ["Mg", "1b", 0.9582, 0.5, 0.3123], ["Mg", "1b", 0.9709, 0.5, 0.9376], ["Mg", "2c", -0.0077, 0.3346, 0.2501], ["Mg", "2c", 0.0026, 0.3346, 1.0005], ["Mg", "2c", 0.0164, 0.1654, 0.0628], ["Mg", "2c", 0.0134, 0.1653, 0.1876], ["Mg", "2c", 0.0201, 0.3346, 0.1252], ["Mg", "2c", 0.8228, 0.3345, 0.6259], ["Mg", "2c", 0.8236, 0.1655, 0.5637], ["Mg", "2c", 0.8312, 0.1655, 0.6882], ["Mg", "2c", 0.8341, 0.3345, 0.5013], ["Mg", "2c", 0.8486, 0.3346, 0.7504], ["Mg", "2c", 0.8588, 0.1655, 0.4388], ["Mg", "2c", 0.8826, 0.1658, 0.8126], ["Mg", "2c", 0.8966, 0.3348, 0.3759], ["Mg", "2c", 0.9284, 0.3359, 0.8754], ["Mg", "2c", 0.9583, 0.1653, 0.3129], ["Mg", "2c", 0.9718, 0.1658, 0.9381], ["H", "1a", 0.1166, 0, 0.5453], ["H", "1a", 0.1194, 0, 0.6673], ["H", "1a", 0.1591, 0, 0.423], ["H", "1a", 0.1615, 0, 0.7895], ["H", "1a", 0.2241, 0, 0.9142], ["H", "1a", 0.2458, 0, 0.2943], ["H", "1a", 0.2796, 0, 0.0393], ["H", "1a", 0.2869, 0, 0.1659], ["H", "1a", 0.5534, 0, 0.586], ["H", "1a", 0.5699, 0, 0.712], ["H", "1a", 0.578, 0, 0.4581], ["H", "1a", 0.6312, 0, 0.8366], ["H", "1a", 0.6653, 0, 0.3302], ["H", "1a", 0.692, 0, 0.9609], ["H", "1a", 0.72, 0, 0.205], ["H", "1a", 0.7274, 0, 0.0831], ["H", "1b", 0.1136, 0.5, 0.6063], ["H", "1b", 0.1294, 0.5, 0.4842], ["H", "1b", 0.1337, 0.5, 0.7284], ["H", "1b", 0.1987, 0.5, 0.8522], ["H", "1b", 0.1899, 0.5, 0.3579], ["H", "1b", 0.2597, 0.5, 0.976], ["H", "1b", 0.272, 0.5, 0.2302], ["H", "1b", 0.2885, 0.5, 0.1025], ["H", "1b", 0.5569, 0.5, 0.649], ["H", "1b", 0.5593, 0.5, 0.5226], ["H", "1b", 0.593, 0.5, 0.775], ["H", "1b", 0.6083, 0.5, 0.3935], ["H", "1b", 0.6576, 0.5, 0.8983], ["H", "1b", 0.6942, 0.5, 0.2654], ["H", "1b", 0.7167, 0.5, 0.022], ["H", "1b", 0.7286, 0.5, 0.1441], ["H", "2c", 0.2244, 0.3282, 0.9145], ["H", "2c", 0.2345, 0.3233, 0.2933], ["H", "2c", 0.261, 0.1708, 0.9786], ["H", "2c", 0.281, 0.3263, 0.042], ["H", "2c", 0.2702, 0.1783, 0.2297], ["H", "2c", 0.2852, 0.3235, 0.1671], ["H", "2c", 0.2883, 0.1751, 0.1046], ["H", "2c", 0.561, 0.1781, 0.5214], ["H", "2c", 0.5539, 0.3237, 0.5839], ["H", "2c", 0.5564, 0.1747, 0.6464], ["H", "2c", 0.568, 0.3268, 0.709], ["H", "2c", 0.5802, 0.319, 0.4586], ["H", "2c", 0.5915, 0.1703, 0.7724], ["H", "2c", 0.6194, 0.1789, 0.3946], ["H", "2c", 0.6314, 0.3283, 0.8366], ["Si", "2c", 0.209, 0.1655, 0.6065], ["Si", "2c", 0.2118, 0.335, 0.5462], ["Si", "2c", 0.2147, 0.3343, 0.667], ["Si", "2c", 0.2243, 0.164, 0.4861], ["Si", "2c", 0.2293, 0.1656, 0.7273], ["Si", "2c", 0.2481, 0.3373, 0.4265], ["Si", "2c", 0.2538, 0.335, 0.787], ["Si", "2c", 0.2969, 0.1646, 0.8463], ["Si", "2c", 0.2939, 0.1647, 0.3675], ["Si", "2c", 0.5587, 0.1647, 0.9038], ["Si", "2c", 0.5574, 0.3352, 0.3218], ["Si", "2c", 0.5991, 0.335, 0.9632], ["Si", "2c", 0.6024, 0.1646, 0.263], ["Si", "2c", 0.6207, 0.1656, 0.0229], ["Si", "2c", 0.6232, 0.3346, 0.2034], ["Si", "2c", 0.6317, 0.3343, 0.0831], ["Si", "2c", 0.6326, 0.1656, 0.1434], ["O", "1a", -0.017, 0, 0.5441], ["O", "1a", -0.0143, 0, 0.6672], ["O", "1a", 0.0258, 0, 0.4207], ["O", "1a", 0.028, 0, 0.7904], ["O", "1a", 0.0895, 0, 0.9143], ["O", "1a", 0.1118, 0, 0.295], ["O", "1a", 0.1457, 0, 0.0409], ["O", "1a", 0.153, 0, 0.1673], ["O", "1a", 0.2956, 0, 0.6041], ["O", "1a", 0.3132, 0, 0.4861], ["O", "1a", 0.313, 0, 0.7233], ["O", "1a", 0.3675, 0, 0.8371], ["O", "1a", 0.3611, 0, 0.3758], ["O", "1a", 0.4876, 0, 0.913], ["O", "1a", 0.5133, 0, 0.2677], ["O", "1a", 0.5464, 0, 0.1473], ["O", "1a", 0.5369, 0, 0.0273], ["O", "1a", 0.6872, 0, 0.5844], ["O", "1a", 0.7037, 0, 0.7102], ["O", "1a", 0.712, 0, 0.4578], ["O", "1a", 0.7658, 0, 0.8366], ["O", "1a", 0.7993, 0, 0.331], ["O", "1a", 0.8257, 0, 0.9602], ["O", "1a", 0.8535, 0, 0.2067], ["O", "1a", 0.8612, 0, 0.0834], ["O", "1b", -0.004, 0.5, 0.4824], ["O", "1b", 0, 0.5, 0.7287], ["O", "1b", 0.0649, 0.5, 0.852], ["O", "1b", 0.0558, 0.5, 0.3578], ["O", "1b", 0.1257, 0.5, 0.9776], ["O", "1b", 0.138, 0.5, 0.2308], ["O", "1b", 0.1547, 0.5, 0.1041], ["O", "1b", 0.2996, 0.5, 0.5446], ["O", "1b", 0.3, 0.5, 0.6639], ["O", "1b", 0.3348, 0.5, 0.7813], ["O", "1b", 0.336, 0.5, 0.4298], ["O", "1b", 0.4729, 0.5, 0.3261], ["O", "1b", 0.5181, 0.5, 0.969], ["O", "1b", 0.536, 0.5, 0.2077], ["O", "1b", 0.5465, 0.5, 0.087], ["O", "1b", 0.6907, 0.5, 0.6473], ["O", "1b", 0.6931, 0.5, 0.5213], ["O", "1b", 0.727, 0.5, 0.7734], ["O", "1b", 0.7423, 0.5, 0.3938], ["O", "1b", 0.7914, 0.5, 0.8987], ["O", "1b", 0.8271, 0.5, 0.2684], ["O", "1b", 0.8505, 0.5, 0.0219], ["O", "1b", 0.8623, 0.5, 0.1451], ["O", "1b", 0.9799, 0.5, 0.6057], ["O", "2c", -0.0136, 0.1661, 0.6059], ["O", "2c", -0.0107, 0.3343, 0.5444], ["O", "2c", -0.0078, 0.3335, 0.6673], ["O", "2c", 0.0021, 0.1652, 0.4829], ["O", "2c", 0.0071, 0.1668, 0.7288], ["O", "2c", 0.0269, 0.3359, 0.4214], ["O", "2c", 0.0322, 0.3329, 0.7899], ["O", "2c", 0.0756, 0.171, 0.3587], ["O", "2c", 0.0773, 0.1669, 0.8527], ["O", "2c", 0.0904, 0.3322, 0.9148], ["O", "2c", 0.1011, 0.3317, 0.2944], ["O", "2c", 0.1269, 0.1665, 0.978], ["O", "2c", 0.1366, 0.1689, 0.2307], ["O", "2c", 0.1469, 0.3326, 0.0413], ["O", "2c", 0.1512, 0.3319, 0.1674], ["O", "2c", 0.1543, 0.1676, 0.1043], ["O", "2c", 0.2962, 0.2597, 0.5779], ["O", "2c", 0.2981, 0.2388, 0.6381], ["O", "2c", 0.3037, 0.2434, 0.5176], ["O", "2c", 0.3086, 0.2627, 0.6984], ["O", "2c", 0.3215, 0.2497, 0.4573], ["O", "2c", 0.3288, 0.2342, 0.7585], ["O", "2c", 0.3586, 0.272, 0.8181], ["O", "2c", 0.3542, 0.2623, 0.3976], ["O", "2c", 0.4286, 0.2213, 0.875], ["O", "2c", 0.4321, 0.2218, 0.341], ["O", "2c", 0.4956, 0.2728, 0.9319], ["O", "2c", 0.5075, 0.2831, 0.2862], ["O", "2c", 0.5229, 0.2324, 0.9914], ["O", "2c", 0.5317, 0.2235, 0.2288], ["O", "2c", 0.5402, 0.2661, 0.0512], ["O", "2c", 0.5441, 0.2708, 0.1702], ["O", "2c", 0.547, 0.2327, 0.1109], ["O", "2c", 0.6878, 0.3323, 0.5843], ["O", "2c", 0.6904, 0.1674, 0.647], ["O", "2c", 0.6948, 0.1682, 0.5214], ["O", "2c", 0.702, 0.3328, 0.7099], ["O", "2c", 0.7135, 0.3309, 0.4581], ["O", "2c", 0.7256, 0.1664, 0.773], ["O", "2c", 0.7527, 0.1686, 0.3944], ["O", "2c", 0.7653, 0.3322, 0.8361], ["O", "2c", 0.7786, 0.1669, 0.8979], ["O", "2c", 0.7767, 0.3301, 0.33], ["O", "2c", 0.8209, 0.333, 0.9606], ["O", "2c", 0.824, 0.1632, 0.2678], ["O", "2c", 0.8431, 0.1665, 0.0218], ["O", "2c", 0.8455, 0.3351, 0.2063], ["O", "2c", 0.8552, 0.1656, 0.1448], ["O", "2c", 0.8543, 0.3339, 0.0833]], "relaxed_in": "revPBE+D3", "starting_structure": "a measured one from the Crystallography Open Database", "before_relaxation": {"space_group": "Pm", "cell": {"a": 7.263, "b": 9.251, "c": 43.505, "beta": 91.32}, "sites": [["Mg", "1a", 0, 0, 0], ["Mg", "1a", 0.0065, 0, 0.2498], ["Mg", "1a", 0.0219, 0, 0.1245], ["Mg", "1a", 0.8448, 0, 0.6256], ["Mg", "1a", 0.8573, 0, 0.5014], ["Mg", "1a", 0.8692, 0, 0.7502], ["Mg", "1a", 0.9219, 0, 0.3759], ["Mg", "1a", 0.9344, 0, 0.8756], ["Mg", "1b", 0.0139, 0.5, 0.0623], ["Mg", "1b", 0.0186, 0.5, 0.1872], ["Mg", "1b", 0.8453, 0.5, 0.5637], ["Mg", "1b", 0.8519, 0.5, 0.6878], ["Mg", "1b", 0.8815, 0.5, 0.4389], ["Mg", "1b", 0.8974, 0.5, 0.813], ["Mg", "1b", 0.9692, 0.5, 0.3127], ["Mg", "1b", 0.9721, 0.5, 0.9379], ["Mg", "2c", 0.0014, 0.3338, 0.2498], ["Mg", "2c", 0.0011, 0.3336, 0.9999], ["Mg", "2c", 0.014, 0.1661, 0.0622], ["Mg", "2c", 0.0161, 0.1661, 0.1872], ["Mg", "2c", 0.0194, 0.3332, 0.1244], ["Mg", "2c", 0.8447, 0.3335, 0.6253], ["Mg", "2c", 0.8459, 0.1667, 0.5635], ["Mg", "2c", 0.8517, 0.1667, 0.6877], ["Mg", "2c", 0.8559, 0.3336, 0.5012], ["Mg", "2c", 0.8681, 0.3334, 0.75], ["Mg", "2c", 0.8794, 0.1657, 0.4388], ["Mg", "2c", 0.8963, 0.166, 0.8128], ["Mg", "2c", 0.921, 0.3336, 0.376], ["Mg", "2c", 0.9345, 0.3334, 0.8757], ["Mg", "2c", 0.9686, 0.1669, 0.3129], ["Mg", "2c", 0.9715, 0.1661, 0.9382], ["H", "1a", 0.1405, 0, 0.5445], ["H", "1a", 0.1405, 0, 0.6676], ["H", "1a", 0.1755, 0, 0.4204], ["H", "1a", 0.1815, 0, 0.7905], ["H", "1a", 0.2265, 0, 0.9153], ["H", "1a", 0.2555, 0, 0.2949], ["H", "1a", 0.2765, 0, 0.0413], ["H", "1a", 0.2845, 0, 0.1673], ["H", "1a", 0.5725, 0, 0.5842], ["H", "1a", 0.5845, 0, 0.7096], ["H", "1a", 0.5985, 0, 0.4579], ["H", "1a", 0.6355, 0, 0.8355], ["H", "1a", 0.6605, 0, 0.3304], ["H", "1a", 0.6875, 0, 0.9601], ["H", "1a", 0.7175, 0, 0.206], ["H", "1a", 0.7265, 0, 0.0832], ["H", "1b", 0.1325, 0.5, 0.6066], ["H", "1b", 0.1525, 0.5, 0.4822], ["H", "1b", 0.1535, 0.5, 0.729], ["H", "1b", 0.2105, 0.5, 0.8528], ["H", "1b", 0.2135, 0.5, 0.3575], ["H", "1b", 0.2605, 0.5, 0.9781], ["H", "1b", 0.2765, 0.5, 0.2302], ["H", "1b", 0.2845, 0.5, 0.1045], ["H", "1b", 0.5745, 0.5, 0.6464], ["H", "1b", 0.5785, 0.5, 0.521], ["H", "1b", 0.6095, 0.5, 0.7728], ["H", "1b", 0.6285, 0.5, 0.3937], ["H", "1b", 0.6535, 0.5, 0.8976], ["H", "1b", 0.6925, 0.5, 0.2674], ["H", "1b", 0.7105, 0.5, 0.0217], ["H", "1b", 0.7255, 0.5, 0.145], ["H", "2c", 0.2295, 0.3324, 0.9156], ["H", "2c", 0.2495, 0.3331, 0.295], ["H", "2c", 0.2625, 0.1679, 0.9787], ["H", "2c", 0.2785, 0.333, 0.0418], ["H", "2c", 0.2795, 0.1669, 0.2303], ["H", "2c", 0.2815, 0.333, 0.1671], ["H", "2c", 0.2845, 0.1688, 0.1042], ["H", "2c", 0.5745, 0.1671, 0.5208], ["H", "2c", 0.5755, 0.3332, 0.5842], ["H", "2c", 0.5765, 0.1661, 0.6468], ["H", "2c", 0.5835, 0.3339, 0.7097], ["H", "2c", 0.5995, 0.332, 0.4584], ["H", "2c", 0.6035, 0.1664, 0.7729], ["H", "2c", 0.6245, 0.167, 0.3941], ["H", "2c", 0.6355, 0.3321, 0.8356], ["Si", "2c", 0.2237, 0.1664, 0.6068], ["Si", "2c", 0.2259, 0.3341, 0.5465], ["Si", "2c", 0.2276, 0.334, 0.6672], ["Si", "2c", 0.2363, 0.1654, 0.487], ["Si", "2c", 0.2411, 0.1661, 0.7277], ["Si", "2c", 0.2642, 0.3342, 0.4275], ["Si", "2c", 0.2656, 0.3336, 0.7876], ["Si", "2c", 0.3015, 0.1654, 0.8468], ["Si", "2c", 0.3011, 0.1663, 0.3674], ["Si", "2c", 0.5653, 0.1646, 0.9033], ["Si", "2c", 0.5739, 0.3353, 0.3224], ["Si", "2c", 0.605, 0.3339, 0.9627], ["Si", "2c", 0.6117, 0.1656, 0.2631], ["Si", "2c", 0.624, 0.1663, 0.0222], ["Si", "2c", 0.6313, 0.3332, 0.2032], ["Si", "2c", 0.6352, 0.3326, 0.0825], ["Si", "2c", 0.6374, 0.1655, 0.1428], ["O", "1a", 0.0028, 0, 0.5445], ["O", "1a", 0.0045, 0, 0.6676], ["O", "1a", 0.0376, 0, 0.4204], ["O", "1a", 0.0417, 0, 0.7905], ["O", "1a", 0.0889, 0, 0.9153], ["O", "1a", 0.116, 0, 0.2949], ["O", "1a", 0.1405, 0, 0.0413], ["O", "1a", 0.1491, 0, 0.1673], ["O", "1a", 0.3033, 0, 0.6045], ["O", "1a", 0.3166, 0, 0.4851], ["O", "1a", 0.3227, 0, 0.7249], ["O", "1a", 0.3697, 0, 0.8394], ["O", "1a", 0.3748, 0, 0.3688], ["O", "1a", 0.4905, 0, 0.9124], ["O", "1a", 0.5205, 0, 0.2613], ["O", "1a", 0.5505, 0, 0.1436], ["O", "1a", 0.5535, 0, 0.0225], ["O", "1a", 0.7071, 0, 0.5842], ["O", "1a", 0.7215, 0, 0.7096], ["O", "1a", 0.7366, 0, 0.4579], ["O", "1a", 0.7726, 0, 0.8355], ["O", "1a", 0.7987, 0, 0.3304], ["O", "1a", 0.8263, 0, 0.9601], ["O", "1a", 0.856, 0, 0.206], ["O", "1a", 0.8641, 0, 0.0832], ["O", "1b", 0.0136, 0.5, 0.4822], ["O", "1b", 0.0164, 0.5, 0.729], ["O", "1b", 0.0731, 0.5, 0.8528], ["O", "1b", 0.0749, 0.5, 0.3575], ["O", "1b", 0.1242, 0.5, 0.9781], ["O", "1b", 0.1383, 0.5, 0.2302], ["O", "1b", 0.1491, 0.5, 0.1045], ["O", "1b", 0.3058, 0.5, 0.5451], ["O", "1b", 0.3102, 0.5, 0.6655], ["O", "1b", 0.3417, 0.5, 0.7827], ["O", "1b", 0.3438, 0.5, 0.4268], ["O", "1b", 0.4635, 0.5, 0.3174], ["O", "1b", 0.5265, 0.5, 0.9648], ["O", "1b", 0.5485, 0.5, 0.2056], ["O", "1b", 0.5545, 0.5, 0.0827], ["O", "1b", 0.711, 0.5, 0.6464], ["O", "1b", 0.716, 0.5, 0.521], ["O", "1b", 0.7479, 0.5, 0.7728], ["O", "1b", 0.7666, 0.5, 0.3937], ["O", "1b", 0.7926, 0.5, 0.8976], ["O", "1b", 0.8311, 0.5, 0.2674], ["O", "1b", 0.8494, 0.5, 0.0217], ["O", "1b", 0.863, 0.5, 0.145], ["O", "1b", 0.9961, 0.5, 0.6066], ["O", "2c", 0.003, 0.166, 0.6064], ["O", "2c", 0.0105, 0.3344, 0.5449], ["O", "2c", 0.014, 0.3332, 0.6681], ["O", "2c", 0.0183, 0.1665, 0.4834], ["O", "2c", 0.0206, 0.1664, 0.7293], ["O", "2c", 0.0428, 0.3328, 0.4215], ["O", "2c", 0.0468, 0.3329, 0.791], ["O", "2c", 0.0773, 0.1677, 0.3579], ["O", "2c", 0.0812, 0.168, 0.8536], ["O", "2c", 0.0902, 0.3324, 0.9156], ["O", "2c", 0.1121, 0.3331, 0.295], ["O", "2c", 0.1232, 0.1679, 0.9787], ["O", "2c", 0.1378, 0.1669, 0.2303], ["O", "2c", 0.1419, 0.333, 0.0418], ["O", "2c", 0.1466, 0.333, 0.1671], ["O", "2c", 0.1499, 0.1688, 0.1042], ["O", "2c", 0.307, 0.2624, 0.5773], ["O", "2c", 0.3106, 0.2381, 0.638], ["O", "2c", 0.3122, 0.2409, 0.5179], ["O", "2c", 0.3208, 0.2614, 0.6985], ["O", "2c", 0.3246, 0.2598, 0.4596], ["O", "2c", 0.3348, 0.233, 0.7588], ["O", "2c", 0.3638, 0.2664, 0.8179], ["O", "2c", 0.3855, 0.2453, 0.4027], ["O", "2c", 0.4425, 0.2237, 0.8748], ["O", "2c", 0.4725, 0.2343, 0.3458], ["O", "2c", 0.5034, 0.2647, 0.9323], ["O", "2c", 0.5158, 0.262, 0.2889], ["O", "2c", 0.5359, 0.247, 0.9923], ["O", "2c", 0.5441, 0.2375, 0.2306], ["O", "2c", 0.5508, 0.2533, 0.0511], ["O", "2c", 0.5533, 0.2586, 0.1709], ["O", "2c", 0.5568, 0.244, 0.1112], ["O", "2c", 0.7079, 0.3332, 0.5842], ["O", "2c", 0.7115, 0.1661, 0.6468], ["O", "2c", 0.7136, 0.1671, 0.5208], ["O", "2c", 0.7211, 0.3339, 0.7097], ["O", "2c", 0.7383, 0.332, 0.4584], ["O", "2c", 0.7434, 0.1664, 0.7729], ["O", "2c", 0.7616, 0.167, 0.3941], ["O", "2c", 0.7718, 0.3321, 0.8356], ["O", "2c", 0.7912, 0.1664, 0.8978], ["O", "2c", 0.7923, 0.3322, 0.3305], ["O", "2c", 0.825, 0.3338, 0.9604], ["O", "2c", 0.8309, 0.1652, 0.2679], ["O", "2c", 0.8511, 0.167, 0.0217], ["O", "2c", 0.8588, 0.333, 0.206], ["O", "2c", 0.8642, 0.1667, 0.1446], ["O", "2c", 0.8661, 0.3326, 0.0832]]}}, "values": {"volume_Å3_per_atom": 9.98, "density_g_per_cm3": 2.59, "formation_energy_eV_per_atom": -2.233, "band_gap_eV": 4.58, "least_direct_gap_eV": 4.58, "magnetic_order": "none"}, "measured": ["The calculation began from the structure of COD 9003103 (Capitani and Mellini, American Mineralogist, 2004)."], "notes_on_the_results": {"notes": ["Relaxed Mg₄₈Si₃₄O₈₅(OH)₆₂: space group Pm, 291 atoms in the primitive cell, 9.98 Å³ per atom, 2.59 g/cm³", "Neighbours: Mg1 to Mg32 have 6 O at 2.03 to 2.22 Å [MgO₆ octahedron, angles 82 to 102°]. H1, H2 and H16 to H18 have 1 O at 0.96 Å, and face 1 O at 2.77 to 2.85 Å (O–H···O 118 to 120°, beyond van der Waals contact). H3, H4, H14, H19, H28 and H31 have 1 O at 0.96 to 0.97 Å, and face 1 O at 2.53 to 2.70 Å (O–H···O 120 to 141°). H5, H7, H10, H12, H22, H24, H25, H27, H36 to H42 and H44 have 1 O at 0.97 Å, and face 1 O at 1.88 to 1.99 Å (O–H···O 164 to 179°). H6, H11 and H21 have 1 O at 0.97 Å, and face 1 O at 2.26 to 2.48 Å (O–H···O 146 to 151°). H8, H9, H23, H26, H33 to H35, H43 and H45 to H47 have 1 O at 0.97 Å, and face 1 O at 2.01 to 2.17 Å (O–H···O 154 to 171°). H13, H15 and H30 have 1 O at 0.96 to 0.97 Å, and face 2 O at 2.59 to 2.70 Å (O–H···O 118 to 128°). H20, H29 and H32 have 1 O at 0.96 Å, and face 2 O at 2.76 to 2.84 Å (O–H···O 114 to 118°, beyond van der Waals contact). Si1 to Si17 have 4 O at 1.60 to 1.67 Å [SiO₄ tetrahedron, angles 100 to 115°]. O1 to O8, O18 to O32, O41 to O49, O59 to O65 and O83 to O90 have 1 H at 0.96 to 0.97 Å and 3 Mg at 2.03 to 2.15 Å. O9 to O17, O33 to O40, O66 to O74 and O76 to O82 have 2 Si at 1.64 to 1.67 Å (132 to 143° apart). O50 to O58 and O91 to O98 have 1 Si at 1.60 to 1.61 Å and 3 Mg at 2.13 to 2.22 Å. O75 has 2 Si at 1.62 and 1.63 Å (158° apart). The shortest Si–Si distance is 3.02 Å, Mg–Mg 3.04 Å and Mg–Si 3.28 Å.", "DFT ends in this structure both from the starting structure and from a learned potential's guess.", "Formation energy: −2.233 eV per atom, from hcp Mg (space group P6_3/mmc), H₂ molecules, Si (space group Fd-3m) and O₂ molecules.", "Magnetism: no moments survive from a start with parallel spins.", "Band gap (revPBE+D3): 4.58 eV, direct, at Γ. The valence bands are as high at the zone-boundary point k = (0.5, 0, 0), to within 0.01 eV. Here k is in the reciprocal axes of the conventional cell."]}, "run_times": {"this_calculation": ["The learned potential PET-MAD, first guess at the structure, which DFT may not use (291 atoms): 5.5 min on 4 vCPUs (AMD EPYC).", "revPBE+D3 single point, 3 runs (291 atoms): from 3.7 min to 9.8 min (both of those: 8 k-points, spin-polarised) on 16 vCPUs (Intel Xeon), summing to 19 min.", "revPBE+D3 relaxation, 2 runs (291 atoms): 3.0 min (9 k-points, 6 steps) and 4.6 min (8 k-points, 7 steps) on 16 vCPUs.", "revPBE+D3 single point with band energies, 2 runs (291 atoms, 8 k-points): 7.0 min (bands at 30 k-points) and 11 min (bands at 26 k-points) on 16 vCPUs.", "s-dftd3, D3 dispersion energies at several volumes (291 atoms): 2 s on 4 vCPUs (AMD EPYC).", "Together these used 12 vCPU-hours."]}}